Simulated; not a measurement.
{"formula": "Tl2Y2HfSe6", "space_group": "C2/m", "property": "orbital make-up of the electronic states", "method": {"name": "r²SCAN+rVV10, with Löwdin's projections of the states", "program": "our DFT code", "known_error": "In our tests on 61 crystals, our DFT code and VASP agreed within 0.05 eV on a centre and 1 point on a share nine times in ten, but another choice of orbitals often changes a share by 10 to 60% of itself, and typically moves a centre by 0.1 eV, or by 0.3 for an early metal's d and 0.7 for a metal's p."}, "notes": ["Our DFT code projects the states on free atoms' orbitals, made orthogonal by Löwdin's method, and our own script averages over energy, so counts and shares are approximate.", "A shell's centre is the mean energy of the middle 80% of its filled states, over all its element's atoms, and its marks are the means around their 10% and 90% points. Its count includes its share of the bonds, so a formally empty shell has one too.", "Energies are from the valence-band top, and states are counted down to −17 eV. A shell may have gaps between its marks, so its centre is a mean and needn't be a level. Weight in a distant band can pull a mark far out, and the centre too.", "The shares of the highest filled and the lowest empty state are means over any states that are degenerate with them. Those within 0.3 eV can differ, since a flatter band nearby can outweigh that state.", "The rest of the states lies in shells that aren't named, such as most elements' outer s, or in no orbital, as between the atoms. Most metals' empty p shells aren't projected on, so their neighbours' counts and shares take in part of that weight.", "The d shell of Y is wide enough to take in part of the neighbours' states, so its weight in the filled states can be too high.", "These states are calculated without spin–orbit coupling, which would split Hf 5d, Se 4p and Tl 6p.", "The remaining notes are on the crystal's structure and ground state.", "The gap in r²SCAN+rVV10 is typically 20 to 30% too narrow, by our tests."], "structure": {"cell": {"a": 6.973, "b": 12.04, "c": 8.071, "beta": 107.32}, "sites": [["Tl", "4g", 0, 0.1706, 0], ["Y", "4h", 0, 0.3325, 0.5], ["Hf", "2c", 0, 0, 0.5], ["Se", "4i", 0.2454, 0, 0.2969], ["Se", "8j", 0.2288, 0.1568, 0.7025]], "relaxed_in": "r²SCAN+rVV10", "starting_structure": "a calculated one from the Alexandria database"}, "values": {"filled_shells": {"Tl 6s": {"electrons_per_atom": 1.9, "centre_eV": -4.68, "lower_mark_eV": -6.1, "upper_mark_eV": -1.3}, "Tl 6p": {"electrons_per_atom": 0.9, "centre_eV": null, "lower_mark_eV": null, "upper_mark_eV": -1.8}, "Y 4d": {"electrons_per_atom": 1.8, "centre_eV": null, "lower_mark_eV": null, "upper_mark_eV": -1.5}, "Hf 5d": {"electrons_per_atom": 2.6, "centre_eV": null, "lower_mark_eV": null, "upper_mark_eV": -1.9}, "Se 4p": {"electrons_per_atom": 4.6, "centre_eV": -2.48, "lower_mark_eV": -4.2, "upper_mark_eV": -1.2}}, "shares_within_0.3_eV_of_the_valence_band_top_percent": {"Se 4p": 75, "Tl 6s": 19, "Tl 6p": 2, "Y 4d": 2, "Hf 5d": 1, "the rest": 2}, "shares_within_0.3_eV_of_the_conduction_band_bottom_percent": {"Y 4d": 39, "Hf 5d": 37, "Se 4p": 11, "Tl 6p": 5, "the rest": 7}, "shares_of_the_highest_filled_state_percent": {"Se 4p": 75, "Tl 6s": 21, "Y 4d": 1, "Tl 6p": 1, "the rest": 2}, "shares_of_the_lowest_empty_state_percent": {"Hf 5d": 39, "Y 4d": 37, "Se 4p": 11, "Tl 6p": 4, "the rest": 9}}, "ground_state": {"method": "r²SCAN+rVV10", "program": "our DFT code", "energy_above_hull_meV_per_atom": 21, "magnetic_order": "none"}, "notes_on_the_results": {"notes": ["Part of Tl 6p lies far down, among the s bands, which pull its lower mark down to −12.7 eV, and can pull its centre too, which comes out at −4.87 eV, so neither is given as a value.", "Part of Y 4d lies far down, among the s bands, which pull its lower mark down to −11.6 eV, and can pull its centre too, which comes out at −3.46 eV, so neither is given as a value.", "Part of Hf 5d lies far down, among the s bands, which pull its lower mark down to −10.5 eV, and can pull its centre too, which comes out at −3.48 eV, so neither is given as a value."]}, "run_times": {"this_property": ["Our DFT code, r²SCAN+rVV10 single point with density of states (11 atoms, 100 k-points, 800-point k-mesh for the density of states): 73 s on 16 vCPUs (Intel Xeon)."]}}